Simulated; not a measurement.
{"formula": "Nb2MnIr5", "space_group": "Amm2", "property": "magnetocrystalline anisotropy and orbital moments", "method": {"name": "r²SCAN with spin–orbit coupling, in the projected form, by second variation, summed by tetrahedra", "program": "dft", "known_error": "On 20 ferromagnetic metals in our tests, given their measured structures and orders, it had the measured easy direction for 16 and the anisotropy constant within a factor of two for 10, but another order can reverse its sign. r²SCAN has no unique form for spins that can tilt. On 60 random magnets with small cells, in the DFT code but with smearing, older PAW data and coarser k-meshes, the spin–orbit part in its multicollinear form, which we trust less, differed from the projected form's by a median of 21%, and had the other sign for 6. In the projected form, second variation came within 10% of self-consistent runs for 56 of the 58 of those that had both."}, "notes": ["With so heavy an element, second variation can be a third off a self-consistent result.", "The anisotropy is for 0 K, and includes the dipolar energy. We haven't tested the orbital moments against measurements.", "An element's sites are numbered as they come in the structure.", "The remaining notes are on the crystal's structure and ground state.", "r²SCAN can give a metal moments that are too large, or that the real one lacks, and can choose the wrong order."], "structure": {"cell": {"a": 4.456, "b": 5.581, "c": 9.536}, "sites": [["Nb", "2a", 0, 0, 0], ["Nb", "2b", 0.5, 0, 0.3291], ["Mn", "2a", 0, 0, 0.5119], ["Ir", "2b", 0.5, 0, 0.8282], ["Ir", "4d", 0, 0.2451, 0.7517], ["Ir", "4e", 0.5, 0.2441, 0.5793]], "relaxed_in": "r²SCAN", "starting_structure": "a calculated one from the Open Quantum Materials Database"}, "values": {"anisotropy_constant_MJ_per_m3": 3.03, "anisotropy_energy_meV_per_magnetic_atom": 2.2, "easy_axis": "c", "hard_axis": "b", "direction_is_clear_of_the_k_point_error": true, "orbital_moments_μB": {"spins along c": {"Nb1": 0.003, "Mn": 0.092, "Ir2": 0.007}, "spins along a": {"Nb1": -0.025, "Mn": 0.057, "Ir2": 0.016}}}, "ground_state": {"method": "r²SCAN", "program": "dft", "energy_above_hull_meV_per_atom": 7, "magnetic_order": "antiferromagnetic"}, "notes_on_the_results": {"notes": ["In the calculated order, spins are opposed in all of the Mn–Mn pairs at 4.46 Å and in all at 5.52 Å. The real crystal's pattern can be another.", "Spin–orbit coupling is added to the collinear state by second variation. In r²SCAN the spin moments within atomic spheres are Nb1 ±0.06, Mn ±3.48, Ir2 ±0.07 μB.", "The easiest direction is c. Spins along a cost 2.24 meV per magnetic atom more, and along b, the hardest, 2.88. The barrier between the first two is K = 3.03 MJ/m³, to within about 0.08 from the k-points and how they are summed.", "In meV per magnetic atom, the energy along a less that along c is made of +2.14 from spin–orbit coupling in second variation with smearing, +0.09 from removing the smearing and +0.01 from the dipolar fields between the atoms (without a sample's shape). Half the change in each element's spin–orbit energy is Nb −0.10, Mn +0.15, Ir +1.90. That splits what two elements cause together equally between them, and would add up to the first part if second order were exact.", "Orbital moments are means over a site's atoms, projected on orthogonalised (Löwdin) atomic orbitals, in second variation, and positive where parallel to the atom's spin.", "The dipolar part is summed over the spin density of the run without spin–orbit coupling. It leaves out each atom's field on itself, taking an atom to be all the points that lie nearest to it.", "In its projected form, r²SCAN sees the spin density only along the direction that is being tested, so a tilt of the spins away from that direction has no exchange field.", "The finest k-mesh has 2,048 points. The directions' energies are summed on it by tetrahedra, which have no smearing but converge more slowly with the k-mesh. The density, the spin and orbital moments and the elements' shares have a Gaussian smearing of 0.1 eV. The PAW data and the cutoff, of 627 eV, are the defaults of the DFT code."]}, "run_times": {"this_property": ["r²SCAN single point (16 atoms, 256 k-points, spin-polarised): 4.1 min on 8 vCPUs (Intel Xeon).", "NumPy and SciPy, dipolar sum over the spin density: 15 s on 8 vCPUs (Intel Xeon).", "r²SCAN single point with force-theorem magnetic anisotropy, continued from the converged state (16 atoms, 256 k-points, 2,048-point k-mesh for the non-self-consistent bands, spin-polarised): 45 min on 8 vCPUs (Intel Xeon).", "Together these used 6.6 vCPU-hours."]}}